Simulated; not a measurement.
{"material": "amorphous SiO₂/largely crystalline HfO₂ with an oxide layer of 75% Pb and 25% Cs", "family": "dipole layers between amorphous silica and largely crystalline hafnia", "design": {"dopant": "Cs", "codopant": "Pb", "share": 75}, "added_cations_1e14_per_cm2": {"Cs": 1.81, "Pb": 5.44}, "method": "Learned potentials made this structure. NEP89 quenched the two films, and PET-MAD relaxed them, and then, with every mass set to 25 u, melted the middle of the stack at 5000 K, held it at 3200 K for 4.5 ps, cooled it to 1400 K in 9 ps and then to 100 K, and relaxed it. r²SCAN at 500 eV (PAW, Γ point, dipole correction) then relaxed it for up to 12 steps, towards 0.12 eV/Å. Atoms tagged 0 stayed where the potentials put them, and those tagged 2 moved as one body. The undoped stacks' and crystalline oxides' values were calculated beforehand in the DFT code, with the same PAW files. A threshold shift is the vacuum step of a blank, which is the same stack with a layer of HfO₂, less this stack's.", "check_against_measurements": "This method missed its check: for six elements, differences between mean shifts were 0.32 V off, where 0.25 was allowed and predicting no change gives 0.44. That supports a large change's direction, and not its size. The other quantities are unchecked. No measured shift was compared for Cs. No measured shift was compared for Pb.", "limits": "There is no silicon channel, gate metal or fixed charge, and the layer was put at the interface by hand. The potentials have no explicit long-range electrostatics. PET-MAD's energies favour large dipoles more than r²SCAN's do, so it probably exaggerates differences between layers. The slab's free faces can set its gap. The melt's height is fixed by an assumed volume for each oxide, which the added thickness mostly repeats.", "note": "This is one small glass. Its step scatters from glass to glass by 0.6 to 1.2 V, depending on the layer, so only the mean of many is a prediction. A state's shares are as the DFT code divides it among the atoms, and another division would give other shares.", "zero_of_the_shifts": "The blank only adds HfO₂ to HfO₂, which should shift nothing, yet its vacuum step lies 0.26 ± 0.05 V from that of the stack with no layer, for an unknown cause. So the zero of these shifts is unsure by about that much, and those from the blank were mostly more negative than the measured ones.", "threshold_shift_of_all_cells_V": {"mean": -1.32, "standard_error": 0.08, "cells": 127, "mean_from_the_stack_with_no_layer": -1.052}, "r2SCAN": {"vacuum_step_hafnia_less_silica_eV": -0.752, "slab_gap_eV": 3.141, "highest_filled_state_shares": {"Si": 0.0, "O": 0.88, "Hf": 0.04, "Pb": 0.08, "Cs": 0.0}, "lowest_empty_state_shares": {"Si": 0.01, "O": 0.36, "Hf": 0.04, "Pb": 0.58, "Cs": 0.01}, "threshold_shift_V": -1.553, "largest_force_left_eV_per_angstrom": 0.096, "dopants": {"Cs": {"effective_coordination_number": 5.64, "oxygen_bond_angstrom": 3.114, "share_of_its_oxygens_on_Si": 0.73, "share_of_its_oxygens_on_Hf": 0.55}, "Pb": {"effective_coordination_number": 3.46, "oxygen_bond_angstrom": 2.312, "share_of_its_oxygens_on_Si": 0.5, "share_of_its_oxygens_on_Hf": 0.56}}, "Si_O_Si_bridges": 42, "oxygens_on_one_Si": 12, "O_O_bonds": 0}, "structure_from_the_learned_potentials": {"cell_angstrom": [10.5, 10.5, 30.0], "elements": "Si O Si Si Si O O Si O O Si O O O O O Si O Si O O O O Si O Si Si O O O O Si O O O Si Si Si O O O Si Si Si Si O Si O O O O O O Si O O Si O O O O O O O O O Si O O Si O O Hf Hf O O O O Hf O Hf O O O O O O O Hf O O O O Hf Hf O O O Hf Hf O O Hf Hf O O O Hf O O O O O O O Hf Hf O Hf O O O O O O O O Hf O Hf O Hf Hf O O Hf O Hf O Hf O Hf Hf O O Pb Pb Pb O O O Pb O Cs O Pb O Cs Pb", "tags": "000101000001100001110101011000110100001110110110101011000011010011101011212221211122111211212222122122212211221122212211112211121211211221221111111111111111111", "positions_angstrom": [[4.517, 4.554, 6.283], [3.075, 4.313, 6.976], [4.161, 9.939, 6.3], [7.796, 7.404, 12.298], [8.043, 7.101, 6.365], [4.083, 0.742, 10.393], [4.951, 3.144, 5.626], [3.866, 0.668, 8.781], [1.1, 3.578, 8.643], [8.564, 9.489, 8.731], [5.426, 1.963, 6.643], [9.833, 10.485, 10.978], [0.113, 2.181, 12.471], [9.339, 2.092, 8.371], [1.422, 2.11, 6.535], [8.844, 5.83, 5.769], [1.598, 0.598, 7.116], [9.088, 7.019, 13.227], [3.39, 0.81, 11.903], [7.191, 0.119, 10.598], [9.036, 8.365, 6.427], [4.567, 4.722, 11.659], [6.899, 2.22, 7.209], [2.777, 6.26, 14.259], [2.257, 0.732, 8.594], [6.074, 5.025, 10.99], [8.485, 9.735, 10.341], [7.51, 6.721, 7.863], [4.508, 1.939, 7.997], [8.569, 0.456, 6.474], [8.432, 9.203, 15.229], [10.373, 6.178, 13.789], [5.689, 4.797, 7.39], [3.088, 4.683, 13.801], [2.621, 10.382, 6.08], [6.006, 6.187, 8.162], [9.541, 4.578, 6.484], [8.461, 1.982, 6.99], [6.979, 6.015, 11.966], [5.732, 6.016, 9.733], [8.359, 8.235, 11.023], [9.264, 9.726, 7.264], [3.3, 3.974, 12.35], [9.048, 0.069, 14.626], [1.624, 3.633, 7.09], [1.83, 0.352, 11.856], [0.246, 0.572, 12.182], [5.227, 0.574, 5.828], [6.638, 8.312, 13.018], [0.638, 4.596, 6.225], [1.864, 4.069, 11.572], [5.017, 7.252, 7.441], [10.318, 10.379, 13.594], [9.243, 1.699, 17.303], [9.304, 4.631, 8.118], [4.519, 5.859, 5.292], [5.155, 7.275, 5.814], [0.322, 10.137, 7.309], [6.826, 3.67, 10.7], [4.263, 10.315, 12.815], [6.736, 7.377, 5.431], [7.76, 0.754, 13.873], [4.384, 8.617, 5.393], [4.37, 9.854, 7.939], [1.382, 6.713, 13.476], [9.894, 3.721, 10.578], [0.314, 3.694, 11.908], [8.979, 3.137, 5.968], [3.958, 7.251, 13.843], [10.008, 3.449, 9.003], [3.563, 2.353, 12.471], [10.24, 4.708, 13.039], [3.661, 2.881, 23.188], [1.886, 6.46, 20.598], [8.904, 1.47, 22.703], [3.663, 1.508, 24.662], [1.914, 3.998, 22.886], [4.995, 0.051, 18.858], [0.162, 2.884, 23.184], [7.065, 2.57, 21.104], [5.432, 1.292, 20.546], [2.588, 6.234, 15.881], [5.409, 1.47, 22.702], [3.659, 6.768, 24.633], [2.032, 2.64, 19.106], [0.272, 7.95, 20.95], [5.314, 2.723, 19.036], [1.916, 9.255, 22.874], [3.642, 3.894, 19.512], [7.254, 0.23, 20.295], [7.161, 4.329, 24.707], [2.058, 5.169, 18.776], [3.658, 4.326, 24.708], [0.164, 8.138, 23.154], [5.409, 5.476, 24.272], [8.91, 3.996, 22.892], [8.908, 8.102, 19.139], [3.667, 9.564, 24.692], [8.914, 0.214, 24.28], [0.179, 9.188, 19.224], [5.409, 3.996, 22.896], [0.163, 4.329, 24.701], [7.164, 8.135, 23.158], [1.165, 6.551, 17.308], [0.16, 6.768, 24.626], [5.407, 6.723, 22.68], [3.695, 2.62, 21.079], [8.858, 6.674, 20.546], [5.418, 9.253, 22.877], [1.914, 6.728, 22.676], [3.627, 0.109, 20.955], [1.97, 7.732, 18.949], [7.158, 1.51, 24.664], [0.166, 9.566, 24.692], [0.163, 1.51, 24.653], [8.869, 1.506, 20.567], [3.665, 8.136, 23.156], [7.158, 6.769, 24.635], [7.012, 3.851, 18.643], [1.954, 10.308, 18.978], [7.311, 5.45, 20.02], [7.024, 5.021, 17.059], [8.905, 6.725, 22.677], [7.168, 9.565, 24.698], [5.064, 5.208, 18.796], [3.641, 5.356, 20.887], [0.052, 0.143, 20.697], [1.913, 5.476, 24.265], [0.112, 5.41, 20.64], [7.159, 2.882, 23.189], [0.252, 2.654, 20.99], [5.476, 6.558, 20.494], [8.911, 5.476, 24.267], [5.219, 7.854, 18.928], [7.104, 7.728, 21.098], [5.416, 0.214, 24.281], [1.917, 1.472, 22.701], [0.269, 3.888, 19.134], [8.914, 9.253, 22.875], [1.917, 0.214, 24.278], [3.666, 7.872, 21.026], [1.847, 1.22, 20.594], [3.639, 9.234, 19.499], [8.841, 3.235, 19.433], [10.091, 5.61, 18.06], [8.701, 7.243, 16.664], [6.244, 9.741, 14.678], [7.047, 9.648, 18.42], [0.227, 8.312, 17.212], [10.274, 6.094, 15.401], [9.402, 0.533, 18.484], [5.282, 6.423, 16.977], [7.715, 2.257, 17.337], [7.887, 3.72, 14.69], [9.581, 1.024, 15.828], [4.547, 8.172, 11.951], [10.422, 2.803, 17.411], [2.2, 1.16, 16.224], [6.491, 1.716, 11.818]]}, "structure_after_r2SCAN": {"cell_angstrom": [10.5, 10.5, 30.0], "elements": "Si O Si Si Si O O Si O O Si O O O O O Si O Si O O O O Si O Si Si O O O O Si O O O Si Si Si O O O Si Si Si Si O Si O O O O O O Si O O Si O O O O O O O O O Si O O Si O O Hf Hf O O O O Hf O Hf O O O O O O O Hf O O O O Hf Hf O O O Hf Hf O O Hf Hf O O O Hf O O O O O O O Hf Hf O Hf O O O O O O O O Hf O Hf O Hf Hf O O Hf O Hf O Hf O Hf Hf O O Pb Pb Pb O O O Pb O Cs O Pb O Cs Pb", "tags": "000101000001100001110101011000110100001110110110101011000011010011101011212221211122111211212222122122212211221122212211112211121211211221221111111111111111111", "positions_angstrom": [[4.517, 4.554, 6.283], [3.075, 4.313, 6.976], [4.161, 9.939, 6.3], [7.8, 7.207, 12.194], [8.043, 7.101, 6.365], [4.114, 0.714, 10.379], [4.951, 3.144, 5.626], [3.866, 0.668, 8.781], [1.1, 3.578, 8.643], [8.564, 9.489, 8.731], [5.426, 1.963, 6.643], [9.865, 10.316, 10.94], [0.141, 2.012, 12.375], [9.339, 2.092, 8.371], [1.422, 2.11, 6.535], [8.844, 5.83, 5.769], [1.598, 0.598, 7.116], [9.101, 6.816, 13.104], [3.423, 0.679, 11.887], [7.184, -0.036, 10.648], [9.036, 8.365, 6.427], [4.591, 4.551, 11.599], [6.899, 2.22, 7.209], [2.755, 6.127, 14.183], [2.257, 0.732, 8.594], [6.074, 4.873, 10.884], [8.486, 9.608, 10.345], [7.51, 6.721, 7.863], [4.508, 1.939, 7.997], [8.569, 0.456, 6.474], [8.409, 8.99, 15.025], [10.376, 6.008, 13.715], [5.689, 4.797, 7.39], [3.109, 4.555, 13.744], [2.621, 10.382, 6.08], [6.006, 6.187, 8.162], [9.541, 4.578, 6.484], [8.461, 1.982, 6.99], [7.037, 5.789, 11.862], [5.7, 5.974, 9.72], [8.367, 8.078, 10.943], [9.264, 9.726, 7.264], [3.326, 3.82, 12.311], [9.031, -0.128, 14.489], [1.624, 3.633, 7.09], [1.875, 0.191, 11.806], [0.288, 0.403, 12.127], [5.227, 0.574, 5.828], [6.609, 8.078, 12.9], [0.638, 4.596, 6.225], [1.9, 3.893, 11.514], [5.017, 7.252, 7.441], [10.371, 10.22, 13.541], [9.051, 1.511, 17.167], [9.304, 4.631, 8.118], [4.519, 5.859, 5.292], [5.155, 7.275, 5.814], [0.322, 10.137, 7.309], [6.778, 3.528, 10.474], [4.307, 10.156, 12.745], [6.736, 7.377, 5.431], [7.781, 0.569, 13.689], [4.384, 8.617, 5.393], [4.37, 9.854, 7.939], [1.372, 6.564, 13.381], [9.891, 3.673, 10.58], [0.352, 3.538, 11.873], [8.979, 3.137, 5.968], [3.939, 7.123, 13.789], [10.008, 3.449, 9.003], [3.587, 2.204, 12.502], [10.302, 4.504, 13.043], [3.437, 2.68, 22.997], [1.681, 6.27, 20.422], [8.68, 1.269, 22.512], [3.439, 1.308, 24.472], [1.69, 3.798, 22.695], [4.76, -0.131, 18.662], [-0.062, 2.684, 22.993], [6.833, 2.377, 20.894], [5.203, 1.096, 20.356], [2.522, 6.096, 15.793], [5.186, 1.27, 22.511], [3.435, 6.568, 24.442], [1.806, 2.464, 18.926], [0.05, 7.754, 20.756], [5.084, 2.528, 18.849], [1.692, 9.055, 22.683], [3.426, 3.713, 19.334], [7.029, 0.031, 20.092], [6.938, 4.129, 24.516], [1.848, 4.987, 18.596], [3.434, 4.126, 24.518], [-0.059, 7.938, 22.964], [5.186, 5.276, 24.081], [8.686, 3.795, 22.701], [8.679, 7.943, 18.949], [3.443, 9.364, 24.502], [8.69, 0.014, 24.089], [-0.033, 9.009, 19.054], [5.185, 3.796, 22.705], [-0.06, 4.128, 24.51], [6.94, 7.935, 22.968], [0.994, 6.37, 17.148], [-0.063, 6.568, 24.435], [5.183, 6.523, 22.489], [3.469, 2.413, 20.884], [8.65, 6.492, 20.356], [5.195, 9.053, 22.686], [1.69, 6.528, 22.485], [3.409, -0.104, 20.782], [1.78, 7.556, 18.783], [6.935, 1.31, 24.473], [-0.058, 9.366, 24.502], [-0.061, 1.309, 24.462], [8.651, 1.298, 20.386], [3.442, 7.936, 22.965], [6.935, 6.568, 24.444], [6.801, 3.633, 18.495], [1.737, 10.136, 18.8], [7.11, 5.262, 19.836], [6.854, 4.8, 16.923], [8.682, 6.524, 22.486], [6.944, 9.365, 24.507], [4.858, 5.028, 18.627], [3.419, 5.15, 20.719], [-0.158, -0.054, 20.548], [1.689, 5.276, 24.074], [-0.097, 5.219, 20.475], [6.935, 2.682, 22.998], [0.034, 2.455, 20.802], [5.274, 6.372, 20.312], [8.687, 5.276, 24.076], [5.03, 7.682, 18.746], [6.89, 7.534, 20.903], [5.192, 0.014, 24.09], [1.693, 1.272, 22.51], [0.048, 3.708, 18.98], [8.69, 9.053, 22.684], [1.693, 0.014, 24.087], [3.455, 7.67, 20.834], [1.632, 1.03, 20.412], [3.414, 9.043, 19.319], [8.634, 3.039, 19.271], [9.884, 5.478, 17.927], [8.553, 7.069, 16.556], [6.234, 9.573, 14.534], [6.803, 9.46, 18.215], [0.047, 8.136, 17.06], [10.244, 5.926, 15.315], [9.225, 0.354, 18.342], [5.141, 6.245, 16.804], [7.508, 2.023, 17.183], [7.904, 3.57, 14.628], [9.468, 0.826, 15.721], [4.512, 7.996, 11.874], [10.186, 2.667, 17.234], [2.006, 1.103, 16.111], [6.522, 1.639, 11.749]]}, "run_times": ["melt and quench of 2 cells with the learned potential PET-MAD, 64 runs (159 atoms): 3,173 to 6,071 s each on 4 vCPUs (AMD EPYC).", "r²SCAN relaxation, 127 runs (159 atoms): 117 to 1,198 s each on 16 vCPUs (AMD EPYC, Intel Xeon).", "HSE06 single point, 4 runs (159 atoms): 474 to 796 s each on 16 vCPUs (AMD EPYC, Intel Xeon)."]}